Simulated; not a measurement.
{"formula": "Ca5AgAu4", "space_group": "P4/mmm", "property": "relaxed structure and formation energy", "method": {"name": "r²SCAN", "program": "dft", "known_error": "On alloys and other crystals with few anions or none in our tests, it missed measured formation enthalpies by 0.05 eV per atom and volumes by 1.5% on average. Its competing phases and elements may have used any of our builds. Put on one zero, their energies agreed within 0.13 meV per atom in nine of ten, but about one magnetic run in fifty ended in another state."}, "notes": ["A learned potential took the relaxation's first steps, and DFT finished it. No distortion of lower symmetry was looked for, except any that an order of spins or orbitals brings, so the crystal may be unstable against one.", "The values with spin–orbit coupling rest on a further run, with no atom moved. All the others leave it out.", "The hull is built from a list of measured and predicted phases of these elements, in the same method. Most of those were relaxed by a learned potential and then loosely by DFT, which in a few left the potential's cell as it was.", "In our tests the cohesive energies of 22 transition metals missed by 0.4 eV per atom on average, and a compound carries its elements' errors in proportion.", "The states at the Fermi level are averaged over about 0.1 eV.", "A label such as Ca1 counts that element's sites, in the structure's order.", "The formation energy is relative to fcc Ca, fcc Ag and fcc Au.", "Our list of phases has no other structure of this formula, so none was compared."], "values": {"formation_energy_eV_per_atom": -0.71, "energy_above_hull_meV_per_atom": 36, "cohesive_energy_eV_per_atom": 3.41, "band_gap_eV": 0.0, "states_at_fermi_level_per_eV_per_atom": 0.7, "unenhanced_sommerfeld_coefficient_mJ_per_K2_per_mol_of_atoms": 1.64, "density_g_per_cm3": 7.66, "volume_Å3_per_atom": 23.77, "magnetic_order": "none", "formation_energy_with_spin_orbit_eV_per_atom": -0.716, "band_gap_with_spin_orbit_eV": 0.0, "states_at_fermi_level_with_spin_orbit_per_eV_per_atom": 0.65, "dimensions_of_bonding": 3, "is_polar": false, "nearest_neighbours_Å": {"Ca–Au": 3.1, "Ca–Ag": 3.2}, "neighbours": {"Ca1": "8 Au at 3.13 Å and 6 Ca (2 at 3.59 and 4 at 3.62 Å)", "Ca2": "8 Au (4 at 3.13 and 4 at 3.14 Å) and 6 Ca (1 at 3.56, 1 at 3.59 and 4 at 3.62 Å)", "Ca3": "4 Au at 3.10 Å, 4 Ag at 3.20 Å and 5 Ca (1 at 3.56 and 4 at 3.62 Å)", "Ag": "8 Ca at 3.20 Å, 4 Ag at 3.62 Å and 2 Au at 3.65 Å", "Au1": "8 Ca at 3.13 Å and 6 Au (1 at 3.59, 1 at 3.61 and 4 at 3.62 Å)", "Au2": "8 Ca (4 at 3.10 and 4 at 3.14 Å), 5 Au (1 at 3.61 and 4 at 3.62 Å) and 1 Ag at 3.65 Å"}, "lowest_mixture_of_other_formulas": [{"formula": "CaAu", "space_group": "P2_1/m", "share_of_atoms": 0.6, "formation_energy_eV_per_atom": -0.853, "structure_is_by_analogy": true}, {"formula": "Ca2AgAu", "space_group": "Pmc2_1", "share_of_atoms": 0.4, "formation_energy_eV_per_atom": -0.586, "structure_is_from": "OQMD"}], "energy_above_that_mixture_meV_per_atom": 36}, "structure": {"cell": {"a": 3.623, "c": 18.111}, "sites": [["Ca", "1a", 0, 0, 0], ["Ca", "2g", 0, 0, 0.1982], ["Ca", "2g", 0, 0, 0.3945], ["Ag", "1d", 0.5, 0.5, 0.5], ["Au", "2h", 0.5, 0.5, 0.0992], ["Au", "2h", 0.5, 0.5, 0.2986]], "relaxed_in": "r²SCAN", "before_relaxation": {"source": "a calculated one from the Alexandria database", "space_group": "P4/mmm", "cell": {"a": 3.672, "c": 18.1}, "sites": [["Ca", "1a", 0, 0, 0], ["Ca", "2g", 0, 0, 0.1983], ["Ca", "2g", 0, 0, 0.3952], ["Ag", "1d", 0.5, 0.5, 0.5], ["Au", "2h", 0.5, 0.5, 0.0991], ["Au", "2h", 0.5, 0.5, 0.2988]]}}, "notes_on_the_results": {"notes": ["The relaxed crystal is itself among the listed phases, one from Alexandria.", "No lower state came from starting with parallel or opposed spins."]}, "run_times": {"relaxation_and_ground_state": ["The learned potential PET-MAD, first guess at the structure, which DFT may not use (10 atoms): 14 s on 4 vCPUs (AMD EPYC).", "r²SCAN single point, 12 runs: from 8 s (10 atoms, 128 k-points, light settings) to 30 s (20 atoms, 64 k-points, spin-polarised, light settings) on 4 vCPUs (AMD EPYC), summing to 3.3 min.", "r²SCAN single point (20 atoms, 81 k-points, spin-polarised, light settings): 13 s on 16 vCPUs (AMD EPYC).", "r²SCAN relaxation, 2 runs (10 atoms, 4 steps): 9 s (162 k-points) and 14 s (392 k-points) on 16 vCPUs (AMD EPYC).", "r²SCAN single point with band energies (10 atoms, 256 k-points, bands at 124 k-points): 13 s on 16 vCPUs (AMD EPYC).", "r²SCAN single point with density of states (10 atoms, 98 k-points, 784-point k-mesh for the density of states): 28 s on 4 vCPUs (AMD EPYC).", "r²SCAN+SOC single point with density of states (10 atoms, 98 k-points, 784-point k-mesh for the density of states): 58 s on 16 vCPUs (Intel Xeon).", "Together these used 45 vCPU-minutes."]}}